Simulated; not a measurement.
{"formula": "BaAgScTe3", "space_group": "Cmcm", "property": "Bader charges", "method": {"name": "r²SCAN+rVV10, with Bader's analysis of the density", "program": "our DFT code", "known_error": "In our tests on over 100 crystals, our DFT code's and VASP's mean charges of an element differed by 0.01 e in the median, and by about 0.3 e at most, in perchlorates, where our DFT code's match a calculation with all the electrons."}, "notes": ["Sites are numbered by element in the order of the structure's list, and are given only where an element's atoms differ by 0.05 e or more.", "A Bader charge is not an oxidation state: in a salt it's usually smaller, and in an alloy it also counts how the atoms share the space.", "Our own script averages the atoms' charges, and gives any maximum of the density on a bond between two like atoms of a non-metal or metalloid to those atoms.", "The values leave out spin–orbit coupling.", "The remaining notes are on the crystal's structure and ground state.", "r²SCAN+rVV10 puts Cu's and Ag's filled d levels too high, so such a compound's gap is typically 0.6 to 1.1 eV too narrow, and can close.", "With spin–orbit coupling a gap in r²SCAN+rVV10 is usually too narrow, so it needn't be nearer the real one than the gap without."], "caution": "The crystal's structure or ground state is in some doubt; see the notes after the results.", "structure": {"cell": {"a": 4.415, "b": 14.772, "c": 11.149}, "sites": [["Ag", "4c", 0, 0.4648, 0.25], ["Ba", "4c", 0, 0.7575, 0.25], ["Sc", "4a", 0, 0, 0], ["Te", "4c", 0, 0.0768, 0.25], ["Te", "8f", 0, 0.3653, 0.0419]], "relaxed_in": "r²SCAN+rVV10", "starting_structure": "a calculated one, made by putting other elements into a structure from the Materials Project or the Crystallography Open Database and relaxing it with the learned potential PET-OMat"}, "values": {"mean_charges_e": {"Ag": 0.0, "Ba": 1.4, "Sc": 1.72, "Te": -1.04}, "charges_of_unlike_sites_e": {"Te1": -0.98, "Te2": -1.07}, "mean_basin_volumes_Å3": {"Ag": 21.2, "Ba": 27.9, "Sc": 12.4, "Te": 40.1}}, "ground_state": {"method": "r²SCAN+rVV10", "program": "our DFT code", "energy_above_hull_meV_per_atom": 21, "magnetic_order": "none"}, "notes_on_the_results": {"notes": ["The remaining notes are on the crystal's structure and ground state.", "The crystal lies 21 meV per atom above another structure of this formula, one from OQMD in space group Pnma."]}, "run_times": {"this_property": ["Our DFT code, r²SCAN+rVV10 single point with Bader charges (12 atoms, 120 k-points): 38 s on 4 vCPUs (AMD EPYC)."]}}